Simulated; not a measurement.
{"material": "amorphous La₂O₃", "defect": "Ir in place of La", "method": "These results are calculated by density functional theory, in the hybrid HSE06 unless a key names another functional. The film is modelled by 6 periodic cells, with no surface, which were chosen from 9 for a low energy and a wide gap. First the learned potential PET-MAD-S 1.6 quenched them from the melt at about 400 K/ps, with springs to keep hot anions from pairing. r²SCAN then aged each by keeping whichever of over 100 local disturbances lowered it, and r²SCAN+rVV10 relaxed it to zero stress. Plain r²SCAN then relaxed its atoms once more. Each site is a random La atom of a cell. The film only relaxes about the defect, and isn't melted or annealed with it, so an impurity that was there during growth may be bonded otherwise. Our plane-wave PAW DFT code relaxed each charge at fixed volume and spin, first in r²SCAN (500 eV) from distorted starts and from the neighbouring charges' structures, and then in HSE06 (450 eV) from the best of those, at Γ. Spin–orbit coupling and zero-point motion are left out. Charged cells have Kumagai and Oba's correction, and vertical levels that of Gake et al., both in our own code, with the film's dielectric constants from perturbation theory in r²SCAN, at Γ in one to three of its cells.", "known_error": "In our tests, mostly on vacancies, H and main-group guests in oxides and nitrides, a site's thermodynamic level in HSE06 moved by 0.05 eV in VASP at the same structures (root mean square), by 0.2 in a cell four times as large, and by 0.2 with 60% more starts, which moved a mean of six sites by 0.1. Most hardly moved, and a few by 1 eV or more. Those starts moved HSE06's vertical levels by 0.4 eV, and formation energies in both HSE06 and r²SCAN by 0.2, apart from two sites in Si₃N₄. Where we compared them, HSE06's gaps of such cells lay from about 1.5 eV under measured ones (SiO₂ and AlN) to about 1 over (Nb₂O₅), so whether a level near an edge is in a real film's gap isn't settled.", "check_against_measurements": "In HSE06, eleven vertical levels in amorphous oxides were 0.9 eV from measured absorption, photoemission and detrapping energies (root mean square), which misses our bar of 0.6, though an absorption also has the attraction that these leave out. The error in a change was 1.2 eV, against 2.1 for predicting none. HSE06's thermodynamic levels in two silicate glasses failed against redox potentials in melts: under 80% of pairs were in order, and changes were worse than predicting none. A melt compensates each charge and these cells don't, and the errors follow the defect's charge, by about 1 eV for each unit.", "definitions": "A level is the Fermi level at which two relaxed charges are equal in energy, whatever barrier lies between them. A vertical level keeps the atoms of its first charge, and has no attraction between electron and hole. Each method's edges are its own highest filled and lowest empty levels of the same cell with nothing added. They can be tail states, and they and the film's own traps can lie on the miscoordinated atoms that a fast quench leaves. U is the level at which a charge gains an electron less that at which it loses one. It is given only at sites where every carrier is on or beside the defect, and the spin on the Ir changes in both steps with no bond between anions made or broken, so its mean needn't be the difference of the mean levels. A carrier counts as spread if under about half of it lies in a sphere of 15 atoms' volume. So small a cell can't hold a shallow, hydrogen-like state. A state with no unpaired electron is spin-restricted. Each method has its own state of each charge, which is the lowest that it found, except that one with a spread carrier has to be 0.7 eV lower to count, and one with a carrier trapped elsewhere 0.5 eV. Charges that weren't tried can be lower, as the film itself can trap further carriers. A bond is any contact within 0.45 Å of the covalent radii's sum that no third atom bridges at over 80°. Formation energies have the Fermi level at the method's own valence edge, and exchange atoms with fcc Ir and double hcp La. They leave out what the glass itself gained, where undoing the defect shows a gain. If the Ir held all the change, its formal valence would be the charge plus 3. An atom's spin or share is that in its Voronoi cell.", "charges_tried": ["+2", "+1", "0", "−1", "−2"], "site": "2 of 6", "place_angstrom": [8.39, 9.95, 6.96], "bonds_of_the_La_that_was_there_in_r2scan": "O at 2.32, O at 2.41, O at 2.45, O at 2.47, O at 2.51, O at 2.62 Å", "the_host_cells_atoms_by_number_of_bonds_in_r2scan": {"La": {"5": 3, "6": 22, "7": 17}, "O": {"3": 2, "4": 45, "5": 16}}, "structure_before_relaxing_made_from_the_r2scan_host": {"lattice_angstrom": [[12.335, 0.01, 0.877], [-0.002, 11.913, -0.196], [0.878, -0.191, 12.396]], "positions_angstrom": {"La1": [11.72, 5.11, 2.46], "La2": [-0.55, 11.29, 6.89], "La3": [0.9, 1.71, 1.1], "La4": [11.91, 8.24, 10.0], "La5": [2.47, 1.95, 6.88], "La6": [9.35, 4.81, 5.57], "La7": [5.28, 7.83, 4.28], "La8": [2.35, 6.82, 10.93], "La9": [1.89, 8.21, 2.51], "La10": [5.73, 7.85, 12.79], "La11": [8.53, 6.84, 8.87], "La12": [2.26, 8.27, 6.53], "La13": [7.99, 1.18, 5.45], "La14": [11.58, 1.24, 11.37], "La15": [6.01, 4.24, 5.28], "La16": [12.45, 4.73, 8.74], "La17": [10.78, 10.87, 4.15], "La18": [6.68, 4.96, 1.93], "La19": [8.9, 7.6, 3.57], "La20": [12.09, 2.6, 5.4], "La21": [7.6, 1.67, 12.26], "La22": [9.28, 2.29, 2.24], "La23": [8.81, 10.61, 10.52], "La24": [4.78, 1.64, 3.23], "La25": [5.71, 0.94, 9.25], "La26": [4.99, 11.0, 5.89], "La27": [4.18, 5.23, 8.03], "La28": [11.47, 10.15, 0.89], "La29": [1.86, 11.37, 3.78], "La30": [7.36, 10.86, 2.18], "La31": [6.46, 4.61, 10.71], "La32": [4.02, 11.33, 0.02], "La33": [5.31, 8.68, 8.92], "La34": [8.42, 8.11, 0.33], "La35": [2.36, 10.85, 9.66], "La36": [3.16, 4.82, 1.18], "La37": [2.68, 2.66, 10.33], "La38": [10.42, 4.86, 11.69], "La39": [9.26, 2.66, 8.71], "La40": [11.43, 7.8, 6.16], "La41": [2.6, 4.99, 4.57], "O42": [13.7, 0.99, 9.83], "O43": [10.68, 9.62, 11.58], "O44": [9.04, 0.3, 3.48], "O45": [5.75, 0.48, 1.49], "O46": [4.12, 3.51, 6.28], "O47": [9.9, 0.02, 6.37], "O48": [3.83, 12.54, 10.68], "O49": [4.22, 10.81, 8.15], "O50": [10.41, 9.34, 8.23], "O51": [6.82, 8.51, 2.63], "O52": [7.16, 2.91, 3.63], "O53": [9.44, 6.22, 1.58], "O54": [1.07, 9.84, 7.94], "O55": [4.53, 5.93, 11.65], "O56": [6.68, -0.18, 10.95], "O57": [13.6, 3.72, 6.82], "O58": [6.92, 11.98, 7.09], "O59": [12.28, 0.83, 3.84], "O60": [8.77, 4.7, 9.81], "O61": [4.46, 9.42, 14.0], "O62": [2.85, 0.79, 2.04], "O63": [1.49, 7.08, 4.57], "O64": [8.97, 3.46, 13.06], "O65": [13.6, 8.9, 11.7], "O66": [9.36, 6.72, 6.78], "O67": [0.82, 0.82, 5.74], "O68": [2.44, 3.52, 12.39], "O69": [7.61, 9.08, 9.07], "O70": [3.99, 6.8, 2.36], "O71": [4.2, 6.32, 5.82], "O72": [7.81, 3.28, 6.62], "O73": [9.55, 9.46, 2.18], "O74": [2.21, 4.11, 8.59], "O75": [9.97, 7.04, 10.69], "O76": [10.15, 0.45, 9.63], "O77": [0.04, 12.14, -0.8], "O78": [4.74, 3.26, 9.47], "O79": [6.17, 6.3, 8.95], "O80": [8.75, 0.69, 0.34], "O81": [6.63, 6.41, 0.06], "O82": [4.5, 4.07, 3.35], "O83": [7.11, 6.02, 4.21], "O84": [11.06, 3.02, 0.91], "O85": [7.36, 2.37, 10.06], "O86": [0.24, 6.95, 7.19], "O87": [5.2, 3.7, 0.49], "O88": [6.73, 9.67, 0.01], "O89": [1.15, 6.62, 0.94], "O90": [3.41, 9.48, 4.81], "O91": [10.41, 3.51, 3.92], "O92": [3.61, 9.33, -1.38], "O93": [6.29, -0.03, 4.3], "O94": [11.18, 3.22, 10.17], "O95": [3.25, 7.37, 8.6], "O96": [12.62, 5.98, 11.01], "O97": [12.51, -1.95, 6.03], "O98": [9.59, 9.13, 5.15], "O99": [1.11, 3.88, 2.87], "O100": [6.24, 9.04, 6.2], "O101": [10.73, 3.74, 7.1], "O102": [12.7, 9.93, 2.89], "O103": [10.87, 6.38, 4.28], "O104": [3.54, 0.73, 5.07], "Ir105": [8.39, 9.95, 6.96]}}, "gap_in_hse06_ev": 4.82, "gap_in_r2scan_ev": 3.8, "levels": [{"charges": "+2/+1", "above_valence_edge_in_hse06_ev": 1.67, "below_conduction_edge_in_hse06_ev": 3.15, "above_valence_edge_in_r2scan_ev": 1.04}, {"charges": "+1/0", "above_valence_edge_in_hse06_ev": 1.98, "below_conduction_edge_in_hse06_ev": 2.84, "above_valence_edge_in_r2scan_ev": 1.31}, {"charges": "0/−1", "above_valence_edge_in_hse06_ev": 2.43, "below_conduction_edge_in_hse06_ev": 2.4, "above_valence_edge_in_r2scan_ev": 1.66}, {"charges": "−1/−2", "above_valence_edge_in_hse06_ev": 2.95, "below_conduction_edge_in_hse06_ev": 1.87, "above_valence_edge_in_r2scan_ev": 2.24}], "vertical_levels": [{"from_charge": "+2", "to_charge": "+1", "above_valence_edge_in_hse06_ev": 2.73, "below_conduction_edge_in_hse06_ev": 2.09}, {"from_charge": "+1", "to_charge": "+2", "above_valence_edge_in_hse06_ev": 0.6, "below_conduction_edge_in_hse06_ev": 4.23}, {"from_charge": "+1", "to_charge": "0", "above_valence_edge_in_hse06_ev": 2.95, "below_conduction_edge_in_hse06_ev": 1.88}, {"from_charge": "0", "to_charge": "+1", "above_valence_edge_in_hse06_ev": 1.03, "below_conduction_edge_in_hse06_ev": 3.79}, {"from_charge": "−1", "to_charge": "0", "above_valence_edge_in_hse06_ev": 1.27, "below_conduction_edge_in_hse06_ev": 3.55}, {"from_charge": "−1", "to_charge": "−2", "above_valence_edge_in_hse06_ev": 3.92, "below_conduction_edge_in_hse06_ev": 0.91}, {"from_charge": "−2", "to_charge": "−1", "above_valence_edge_in_hse06_ev": 1.97, "below_conduction_edge_in_hse06_ev": 2.85}], "u_by_charge_in_hse06_ev": {"+1": 0.31, "0": 0.44, "−1": 0.53}, "gained_by_the_glass_itself_in_hse06_ev": 0.08, "states_in_hse06": [{"charge": "+2", "unpaired_electrons": 2, "carriers": "on or beside the defect", "lowest_of_the_charges_tried_at_fermi_levels": "below 1.67 eV", "formation_energy_in_r2scan_ev": 4.78, "correction_included_in_hse06_ev": 0.28, "bonds_of_the_added_Ir": "O at 1.85, O at 1.99, O at 2.01, O at 2.03, O at 2.04, O at 2.09 Å", "atoms_with_most_spin": [{"atom": "Ir105", "spin": 1.17}, {"atom": "O100", "spin": 0.46, "from_the_added_atom_angstrom": 1.8, "bonds": "Ir at 1.85, La at 2.54, La at 3.04 Å"}, {"atom": "O50", "spin": 0.16, "from_the_added_atom_angstrom": 2.0, "bonds": "Ir at 1.99, La at 2.65, La at 2.68, La at 2.72, La at 2.76 Å"}], "unpaired_electrons_tried_in_either_method": [0, 2, 4], "starts": {"HSE06": 2, "r²SCAN": 24}, "largest_force_ev_per_angstrom": 0.029, "relaxed_positions_of_atoms_that_moved_over_0.15_angstrom": {"La1": [12.03, 4.77, 2.5], "La2": [-0.48, 11.42, 6.8], "La3": [1.26, 0.62, 1.01], "La4": [11.38, 8.25, 9.87], "La5": [2.83, 2.11, 7.15], "La6": [9.51, 4.83, 5.46], "La7": [4.7, 7.92, 3.84], "La8": [1.85, 6.94, 10.75], "La9": [1.17, 8.29, 2.23], "La10": [4.85, 6.9, 12.74], "La11": [8.18, 6.57, 8.73], "La13": [8.41, 1.04, 5.56], "La14": [11.78, 1.55, 11.26], "La15": [6.15, 3.99, 5.27], "La17": [11.12, 11.05, 4.15], "La19": [8.72, 7.48, 3.43], "La20": [12.29, 2.53, 5.57], "La21": [7.85, 1.19, 12.34], "La23": [8.63, 10.83, 9.52], "La24": [5.15, 1.29, 3.38], "La25": [5.27, 0.68, 10.0], "La26": [5.42, 10.81, 6.28], "La27": [4.12, 5.65, 8.04], "La28": [10.56, 10.48, 0.47], "La29": [2.27, 11.43, 4.25], "La30": [7.55, 10.6, 2.78], "La31": [6.31, 4.12, 10.8], "La32": [4.29, 10.63, 0.43], "La33": [5.31, 8.72, 9.64], "La34": [7.56, 8.11, 0.08], "La35": [2.21, 10.44, 9.94], "La36": [3.26, 3.84, 1.5], "La37": [2.61, 3.27, 10.64], "La38": [10.21, 4.91, 11.75], "La40": [11.43, 7.84, 6.0], "La41": [2.68, 5.09, 4.67], "O42": [13.88, 1.8, 10.03], "O43": [9.87, 9.69, 11.12], "O44": [9.28, 0.27, 3.48], "O45": [6.14, -0.09, 1.66], "O46": [4.24, 3.91, 6.5], "O47": [10.63, 0.78, 6.18], "O48": [3.79, 11.8, 11.44], "O49": [4.49, 10.83, 8.5], "O50": [10.08, 9.43, 7.8], "O51": [6.54, 8.46, 2.56], "O52": [7.29, 2.58, 3.66], "O53": [8.52, 6.28, 1.4], "O54": [0.92, 9.97, 7.97], "O55": [4.14, 4.86, 11.76], "O56": [6.68, -0.76, 11.1], "O57": [13.77, 3.78, 7.07], "O58": [7.93, 11.08, 7.0], "O59": [12.82, 0.76, 4.09], "O60": [8.38, 4.5, 9.74], "O61": [4.24, 8.71, 14.42], "O62": [3.25, 0.22, 2.37], "O63": [1.44, 7.28, 4.36], "O64": [8.85, 3.25, 13.02], "O65": [12.88, 8.92, 11.53], "O66": [9.07, 7.16, 6.52], "O67": [1.19, 0.85, 6.04], "O68": [2.3, 2.69, 12.89], "O69": [7.45, 8.91, 8.46], "O70": [4.08, 6.04, 2.47], "O71": [3.9, 6.73, 5.9], "O72": [8.0, 3.19, 6.55], "O73": [9.14, 9.21, 1.79], "O74": [2.21, 5.03, 9.17], "O75": [9.42, 6.98, 10.57], "O76": [10.41, 0.56, 9.48], "O77": [-0.08, 11.98, -1.12], "O78": [4.55, 2.89, 9.51], "O79": [5.95, 6.33, 9.29], "O80": [9.3, 0.75, 0.44], "O81": [6.03, 5.98, 0.03], "O82": [4.5, 3.53, 3.57], "O83": [7.34, 5.64, 4.17], "O84": [10.87, 3.6, 0.75], "O85": [7.48, 1.72, 10.07], "O86": [0.05, 7.07, 7.08], "O87": [5.18, 2.9, 0.47], "O88": [5.42, 8.72, -0.56], "O89": [0.98, 6.62, 0.7], "O90": [3.7, 9.67, 5.2], "O91": [10.59, 3.44, 3.97], "O92": [2.68, 8.92, -1.11], "O93": [6.55, -0.14, 4.69], "O94": [11.04, 3.43, 10.08], "O95": [3.23, 7.81, 8.65], "O96": [12.09, 6.19, 10.84], "O97": [12.63, -1.96, 5.9], "O98": [9.53, 9.38, 5.01], "O99": [1.28, 4.04, 3.14], "O100": [6.93, 8.87, 5.68], "O101": [10.78, 4.06, 7.14], "O102": [12.35, 10.25, 2.34], "O103": [10.83, 6.46, 4.09], "O104": [4.04, 0.69, 5.57], "Ir105": [8.45, 9.15, 6.7]}}, {"charge": "+1", "unpaired_electrons": 1, "carriers": "on or beside the defect", "lowest_of_the_charges_tried_at_fermi_levels": "above 1.67 eV and below 1.98 eV", "formation_energy_in_r2scan_ev": 5.81, "correction_included_in_hse06_ev": 0.09, "bonds_of_the_added_Ir": "O at 2.01, O at 2.02, O at 2.02, O at 2.05, O at 2.11, O at 2.15 Å", "atoms_with_most_spin": [{"atom": "Ir105", "spin": 0.7}], "other_minima": [{"uncorrected_energy_over_this_in_hse06_ev": 0.42, "unpaired_electrons": 3}, {"uncorrected_energy_over_this_in_hse06_ev": 0.76, "unpaired_electrons": 3}, {"uncorrected_energy_over_this_in_hse06_ev": 2.01, "unpaired_electrons": 3, "carriers": "some trapped elsewhere in the film"}], "unpaired_electrons_tried_in_either_method": [1, 3, 5], "starts": {"HSE06": 6, "r²SCAN": 21}, "largest_force_ev_per_angstrom": 0.041, "relaxed_positions_of_atoms_that_moved_over_0.15_angstrom": {"La1": [12.02, 4.8, 2.52], "La2": [-0.45, 11.41, 6.78], "La3": [1.32, 0.56, 0.99], "La4": [11.39, 8.24, 9.86], "La5": [2.86, 2.09, 7.13], "La6": [9.53, 4.81, 5.48], "La7": [4.87, 7.88, 3.88], "La8": [1.85, 6.92, 10.77], "La9": [1.24, 8.3, 2.25], "La10": [4.9, 6.9, 12.74], "La11": [8.18, 6.62, 8.67], "La13": [8.46, 1.09, 5.58], "La14": [11.8, 1.55, 11.24], "La15": [6.14, 4.05, 5.25], "La17": [11.17, 11.06, 4.13], "La18": [6.65, 4.8, 1.9], "La19": [8.71, 7.46, 3.46], "La20": [12.34, 2.51, 5.56], "La21": [7.91, 1.14, 12.35], "La23": [8.66, 10.78, 9.42], "La24": [5.2, 1.32, 3.35], "La25": [5.29, 0.65, 10.02], "La26": [5.52, 10.77, 6.27], "La27": [4.11, 5.64, 8.03], "La28": [10.55, 10.49, 0.47], "La29": [2.34, 11.41, 4.25], "La30": [7.55, 10.51, 3.0], "La31": [6.34, 4.1, 10.79], "La32": [4.41, 10.6, 0.49], "La33": [5.29, 8.7, 9.61], "La34": [7.57, 8.13, 0.1], "La35": [2.23, 10.39, 9.94], "La36": [3.27, 3.83, 1.49], "La37": [2.62, 3.27, 10.64], "La38": [10.2, 4.92, 11.74], "La40": [11.39, 7.84, 6.01], "La41": [2.69, 5.1, 4.64], "O42": [13.88, 1.83, 10.01], "O43": [9.9, 9.7, 11.11], "O44": [9.3, 0.27, 3.48], "O45": [6.24, -0.13, 1.73], "O46": [4.28, 3.89, 6.51], "O47": [10.69, 0.77, 6.16], "O48": [3.85, 11.7, 11.46], "O49": [4.52, 10.82, 8.5], "O50": [10.08, 9.36, 7.83], "O51": [6.48, 8.49, 2.33], "O52": [7.35, 2.74, 3.6], "O53": [8.55, 6.26, 1.42], "O54": [0.94, 9.96, 7.97], "O55": [4.16, 4.85, 11.77], "O56": [6.78, -0.73, 11.1], "O57": [13.8, 3.77, 7.06], "O58": [7.96, 11.18, 6.97], "O59": [12.88, 0.76, 4.08], "O60": [8.39, 4.54, 9.69], "O61": [4.29, 8.72, 14.41], "O62": [3.33, 0.21, 2.37], "O63": [1.41, 7.26, 4.36], "O64": [8.89, 3.23, 12.96], "O65": [12.89, 8.9, 11.54], "O66": [9.01, 7.1, 6.4], "O67": [1.21, 0.83, 6.04], "O68": [2.36, 2.63, 12.87], "O69": [7.34, 8.92, 8.27], "O70": [4.06, 6.04, 2.47], "O71": [3.92, 6.71, 5.89], "O72": [8.0, 3.23, 6.56], "O73": [9.14, 9.23, 1.82], "O74": [2.22, 5.03, 9.18], "O75": [9.41, 7.01, 10.52], "O76": [10.4, 0.55, 9.46], "O77": [-0.05, 11.97, -1.15], "O78": [4.56, 2.85, 9.53], "O79": [5.95, 6.32, 9.25], "O80": [9.38, 0.77, 0.42], "O81": [6.06, 5.96, 0.0], "O82": [4.5, 3.54, 3.59], "O83": [7.1, 5.8, 4.1], "O84": [10.9, 3.63, 0.75], "O85": [7.47, 1.81, 10.11], "O86": [0.05, 7.05, 7.07], "O87": [5.22, 2.87, 0.53], "O88": [5.44, 8.71, -0.64], "O89": [0.97, 6.62, 0.72], "O90": [3.75, 9.63, 5.18], "O91": [10.6, 3.42, 3.99], "O92": [2.68, 8.81, -1.12], "O93": [6.57, 0.03, 4.73], "O94": [11.03, 3.43, 10.07], "O95": [3.23, 7.82, 8.61], "O96": [12.09, 6.18, 10.84], "O97": [12.65, -1.97, 5.91], "O98": [9.6, 9.4, 4.97], "O99": [1.29, 4.04, 3.11], "O100": [6.92, 9.02, 5.28], "O101": [10.81, 4.05, 7.12], "O102": [12.4, 10.25, 2.33], "O103": [10.8, 6.42, 4.07], "O104": [4.04, 0.68, 5.55], "Ir105": [8.44, 9.16, 6.6]}}, {"charge": "0", "unpaired_electrons": 0, "carriers": "on or beside the defect", "lowest_of_the_charges_tried_at_fermi_levels": "above 1.98 eV and below 2.43 eV", "formation_energy_in_r2scan_ev": 7.12, "bonds_of_the_added_Ir": "O at 2.08, O at 2.11, O at 2.12, O at 2.14, O at 2.16, O at 2.18 Å", "other_minima": [{"uncorrected_energy_over_this_in_hse06_ev": 0.08, "unpaired_electrons": 2}, {"uncorrected_energy_over_this_in_hse06_ev": 1.91, "unpaired_electrons": 2, "carriers": "some trapped elsewhere in the film"}], "unpaired_electrons_tried_in_either_method": [0, 2, 4], "starts": {"HSE06": 4, "r²SCAN": 19}, "largest_force_ev_per_angstrom": 0.028, "relaxed_positions_of_atoms_that_moved_over_0.15_angstrom": {"La1": [12.03, 4.8, 2.54], "La2": [-0.41, 11.42, 6.81], "La3": [1.4, 0.48, 0.99], "La4": [11.41, 8.22, 9.86], "La5": [2.93, 2.09, 7.15], "La6": [9.59, 4.77, 5.52], "La7": [4.95, 7.91, 3.86], "La8": [1.84, 6.86, 10.81], "La9": [1.22, 8.29, 2.27], "La10": [4.88, 6.93, 12.73], "La11": [8.18, 6.69, 8.65], "La13": [8.51, 1.12, 5.62], "La14": [11.82, 1.54, 11.25], "La15": [6.19, 4.19, 5.26], "La17": [11.2, 11.07, 4.16], "La18": [6.64, 4.81, 1.88], "La19": [8.76, 7.46, 3.49], "La20": [12.41, 2.49, 5.56], "La21": [7.96, 1.16, 12.34], "La23": [8.69, 10.71, 9.37], "La24": [5.25, 1.37, 3.42], "La25": [5.31, 0.61, 10.11], "La26": [5.63, 10.73, 6.28], "La27": [4.1, 5.66, 8.01], "La28": [10.57, 10.48, 0.48], "La29": [2.41, 11.4, 4.27], "La30": [7.6, 10.52, 3.06], "La31": [6.34, 4.12, 10.75], "La32": [4.59, 10.56, 0.64], "La33": [5.29, 8.7, 9.6], "La34": [7.57, 8.17, 0.09], "La35": [2.25, 10.3, 9.97], "La36": [3.3, 3.83, 1.48], "La37": [2.61, 3.26, 10.65], "La38": [10.18, 4.95, 11.72], "La41": [2.71, 5.14, 4.61], "O42": [13.82, 1.93, 9.97], "O43": [9.94, 9.69, 11.13], "O44": [9.34, 0.31, 3.53], "O45": [6.33, -0.01, 1.78], "O46": [4.37, 3.89, 6.52], "O47": [10.75, 0.77, 6.17], "O48": [3.93, 11.55, 11.53], "O49": [4.56, 10.85, 8.52], "O50": [10.12, 9.27, 7.9], "O51": [6.26, 8.8, 2.12], "O52": [7.43, 2.88, 3.65], "O53": [8.52, 6.3, 1.42], "O54": [0.96, 9.96, 7.99], "O55": [4.13, 4.86, 11.76], "O56": [6.9, -0.7, 11.15], "O57": [13.88, 3.78, 7.06], "O58": [8.02, 11.2, 6.96], "O59": [12.96, 0.73, 4.09], "O60": [8.41, 4.57, 9.68], "O61": [4.21, 8.76, 14.42], "O62": [3.42, 0.22, 2.42], "O63": [1.39, 7.24, 4.38], "O64": [8.93, 3.25, 12.99], "O65": [12.89, 8.87, 11.57], "O66": [9.0, 7.05, 6.36], "O67": [1.27, 0.82, 6.07], "O68": [2.44, 2.54, 12.85], "O69": [7.28, 8.93, 8.29], "O70": [4.01, 6.07, 2.45], "O71": [3.95, 6.71, 5.86], "O72": [8.03, 3.29, 6.59], "O73": [9.11, 9.21, 1.81], "O74": [2.23, 5.03, 9.18], "O75": [9.41, 7.03, 10.52], "O76": [10.41, 0.55, 9.48], "O77": [0.0, 11.94, -1.18], "O78": [4.52, 2.78, 9.54], "O79": [5.95, 6.3, 9.21], "O80": [9.43, 0.77, 0.45], "O81": [6.05, 5.96, -0.02], "O82": [4.58, 3.6, 3.58], "O83": [6.91, 6.01, 4.01], "O84": [10.95, 3.63, 0.78], "O85": [7.44, 1.89, 10.12], "O86": [0.05, 7.01, 7.09], "O87": [5.24, 2.91, 0.49], "O88": [5.44, 8.71, -0.71], "O89": [0.95, 6.59, 0.74], "O90": [3.79, 9.62, 5.2], "O91": [10.66, 3.39, 4.02], "O92": [2.63, 8.67, -1.15], "O93": [6.63, 0.1, 4.79], "O94": [11.01, 3.43, 10.1], "O95": [3.24, 7.84, 8.56], "O96": [12.07, 6.13, 10.84], "O97": [12.68, -1.97, 5.95], "O98": [9.67, 9.35, 4.88], "O99": [1.33, 4.02, 3.1], "O100": [6.91, 9.06, 5.09], "O101": [10.88, 3.99, 7.12], "O102": [12.39, 10.25, 2.32], "O103": [10.8, 6.4, 4.06], "O104": [4.08, 0.69, 5.55], "Ir105": [8.48, 9.15, 6.57]}}, {"charge": "−1", "unpaired_electrons": 1, "carriers": "on or beside the defect", "lowest_of_the_charges_tried_at_fermi_levels": "above 2.43 eV and below 2.95 eV", "formation_energy_in_r2scan_ev": 8.78, "correction_included_in_hse06_ev": 0.05, "bonds_of_the_added_Ir": "O at 2.00, O at 2.01, O at 2.04, O at 2.08 Å", "atoms_with_most_spin": [{"atom": "Ir105", "spin": 0.77}], "other_minima": [{"uncorrected_energy_over_this_in_hse06_ev": 1.65, "unpaired_electrons": 1, "carriers": "some trapped elsewhere in the film"}], "unpaired_electrons_tried_in_either_method": [1, 3], "starts": {"HSE06": 3, "r²SCAN": 15}, "largest_force_ev_per_angstrom": 0.008, "relaxed_positions_of_atoms_that_moved_over_0.15_angstrom": {"La1": [12.12, 4.75, 2.42], "La2": [-0.42, 11.32, 6.71], "La3": [1.37, 0.61, 0.96], "La4": [11.34, 8.25, 9.8], "La5": [2.74, 2.09, 7.07], "La6": [9.46, 4.67, 5.41], "La7": [5.0, 7.92, 3.84], "La8": [1.86, 6.98, 10.69], "La9": [1.28, 8.32, 2.25], "La10": [4.87, 7.07, 12.69], "La11": [8.26, 6.47, 8.48], "La12": [2.33, 8.46, 6.56], "La13": [8.57, 1.14, 5.71], "La14": [11.81, 1.58, 11.17], "La15": [6.05, 4.49, 5.34], "La16": [12.39, 4.98, 8.71], "La17": [11.15, 10.89, 4.02], "La19": [8.82, 7.53, 3.29], "La20": [12.24, 2.36, 5.46], "La21": [7.9, 1.28, 12.38], "La22": [9.48, 2.33, 2.24], "La23": [8.64, 10.81, 9.25], "La24": [5.17, 1.41, 3.54], "La25": [5.54, 0.76, 9.7], "La26": [5.68, 10.8, 6.33], "La27": [4.17, 5.54, 8.06], "La28": [10.6, 10.53, 0.37], "La29": [2.37, 11.36, 4.19], "La30": [7.54, 10.61, 2.97], "La31": [6.31, 4.26, 10.79], "La32": [4.47, 10.77, 0.42], "La33": [5.34, 8.68, 9.5], "La34": [7.57, 8.25, -0.02], "La35": [2.33, 10.54, 9.9], "La36": [3.31, 3.95, 1.47], "La37": [2.66, 3.25, 10.6], "La38": [10.2, 4.99, 11.69], "La39": [9.12, 2.74, 8.8], "La40": [11.46, 7.66, 6.06], "La41": [2.6, 5.14, 4.67], "O42": [13.94, 1.72, 10.02], "O43": [9.92, 9.76, 11.05], "O44": [9.3, 0.31, 3.54], "O45": [6.24, 0.09, 1.79], "O46": [4.07, 3.86, 6.4], "O47": [10.73, 0.34, 6.04], "O48": [3.94, 11.82, 11.4], "O49": [4.48, 10.78, 8.47], "O50": [10.12, 9.29, 7.76], "O51": [6.45, 8.68, 2.16], "O52": [7.77, 3.02, 4.32], "O53": [8.59, 6.4, 1.26], "O54": [1.16, 10.08, 7.87], "O55": [4.09, 4.97, 11.72], "O56": [6.91, -0.54, 11.05], "O57": [13.53, 3.78, 7.0], "O58": [7.29, 12.32, 7.64], "O59": [12.86, 0.68, 3.99], "O60": [8.48, 4.62, 9.93], "O61": [4.25, 8.89, 14.32], "O62": [3.38, 0.36, 2.4], "O63": [1.44, 7.18, 4.39], "O64": [8.93, 3.29, 13.21], "O65": [12.9, 8.97, 11.41], "O66": [10.36, 5.92, 7.27], "O67": [1.18, 0.8, 5.95], "O68": [2.38, 2.71, 12.85], "O69": [7.26, 9.08, 8.05], "O70": [3.96, 6.17, 2.4], "O71": [4.24, 6.56, 5.77], "O72": [7.63, 4.68, 7.0], "O73": [9.21, 9.37, 1.81], "O74": [2.17, 4.99, 9.11], "O75": [9.41, 7.08, 10.46], "O76": [10.37, 0.56, 9.39], "O77": [-0.02, 12.05, -1.15], "O78": [4.58, 2.97, 9.44], "O79": [5.97, 6.33, 9.28], "O80": [9.41, 0.83, 0.38], "O81": [6.02, 6.12, 0.03], "O82": [4.74, 3.68, 3.47], "O83": [7.01, 6.11, 3.94], "O84": [10.96, 3.6, 0.65], "O85": [7.39, 2.12, 10.31], "O86": [0.43, 7.2, 7.17], "O87": [5.28, 3.12, 0.52], "O88": [5.43, 8.87, -0.72], "O89": [0.94, 6.71, 0.66], "O90": [3.89, 9.64, 5.13], "O91": [10.81, 3.4, 3.8], "O92": [2.66, 8.86, -1.26], "O93": [6.66, 0.11, 4.8], "O94": [11.03, 3.46, 9.97], "O95": [3.36, 7.7, 8.53], "O96": [12.06, 6.21, 10.81], "O97": [12.77, -2.03, 5.81], "O98": [9.79, 9.13, 4.9], "O99": [1.4, 4.02, 3.07], "O100": [7.04, 9.13, 5.09], "O101": [10.11, 2.91, 6.63], "O102": [12.48, 10.21, 2.21], "O103": [10.73, 6.36, 4.1], "O104": [4.01, 0.71, 5.52], "Ir105": [8.52, 9.15, 6.45]}}, {"charge": "−2", "unpaired_electrons": 0, "carriers": "on or beside the defect", "lowest_of_the_charges_tried_at_fermi_levels": "above 2.95 eV", "formation_energy_in_r2scan_ev": 11.02, "correction_included_in_hse06_ev": 0.18, "bonds_of_the_added_Ir": "O at 2.06, O at 2.12, O at 2.14, O at 2.17 Å", "unpaired_electrons_tried_in_either_method": [0, 2, 4], "starts": {"HSE06": 1, "r²SCAN": 14}, "largest_force_ev_per_angstrom": 0.023, "relaxed_positions_of_atoms_that_moved_over_0.15_angstrom": {"La1": [12.05, 4.75, 2.46], "La2": [-0.44, 11.44, 6.78], "La3": [1.33, 0.61, 0.98], "La4": [11.41, 8.3, 9.81], "La5": [2.84, 2.15, 7.08], "La6": [9.62, 4.7, 5.52], "La7": [4.85, 8.03, 3.86], "La8": [1.82, 6.94, 10.72], "La9": [1.22, 8.32, 2.22], "La10": [4.92, 7.02, 12.75], "La11": [8.26, 6.76, 8.58], "La12": [2.24, 8.48, 6.55], "La13": [8.36, 1.12, 5.69], "La14": [11.79, 1.59, 11.23], "La15": [6.17, 4.11, 5.28], "La16": [12.32, 4.89, 8.62], "La17": [11.12, 11.02, 4.15], "La19": [8.77, 7.47, 3.37], "La20": [12.38, 2.48, 5.53], "La21": [7.89, 1.21, 12.36], "La23": [8.64, 10.76, 9.22], "La24": [5.21, 1.39, 3.38], "La25": [5.54, 0.72, 9.67], "La26": [5.78, 10.61, 6.41], "La27": [4.04, 5.63, 8.03], "La28": [10.55, 10.52, 0.44], "La29": [2.38, 11.45, 4.22], "La30": [7.52, 10.5, 3.02], "La31": [6.34, 4.25, 10.72], "La32": [4.41, 10.73, 0.39], "La33": [5.26, 8.68, 9.56], "La34": [7.58, 8.24, 0.05], "La35": [2.27, 10.51, 9.93], "La36": [3.3, 3.93, 1.47], "La37": [2.65, 3.21, 10.59], "La38": [10.17, 4.99, 11.66], "La41": [2.69, 5.2, 4.63], "O42": [13.92, 1.71, 10.02], "O43": [9.93, 9.76, 11.07], "O44": [9.25, 0.25, 3.52], "O45": [6.22, -0.08, 1.73], "O46": [4.24, 3.96, 6.46], "O47": [10.6, 0.63, 6.14], "O48": [3.87, 11.79, 11.39], "O49": [4.43, 10.72, 8.49], "O50": [10.13, 9.34, 7.85], "O51": [6.4, 8.48, 2.2], "O52": [7.4, 2.69, 3.72], "O53": [8.59, 6.33, 1.31], "O54": [0.97, 10.04, 7.98], "O55": [4.13, 4.95, 11.74], "O56": [6.85, -0.56, 11.04], "O57": [13.78, 3.85, 7.04], "O58": [7.2, 12.22, 7.66], "O59": [12.89, 0.71, 4.05], "O60": [8.43, 4.65, 9.67], "O61": [4.25, 8.85, 14.39], "O62": [3.34, 0.3, 2.32], "O63": [1.42, 7.3, 4.33], "O64": [8.93, 3.29, 13.06], "O65": [12.9, 8.94, 11.52], "O66": [10.05, 6.21, 7.19], "O67": [1.2, 0.86, 6.03], "O68": [2.37, 2.69, 12.87], "O69": [7.16, 9.07, 8.12], "O70": [3.95, 6.15, 2.47], "O71": [3.97, 6.78, 5.88], "O72": [7.95, 3.32, 6.61], "O73": [9.09, 9.28, 1.74], "O74": [2.13, 4.95, 9.15], "O75": [9.38, 7.1, 10.49], "O76": [10.34, 0.59, 9.45], "O77": [-0.05, 12.03, -1.12], "O78": [4.58, 2.92, 9.44], "O79": [5.94, 6.3, 9.16], "O80": [9.39, 0.81, 0.42], "O81": [6.04, 6.02, 0.02], "O82": [4.61, 3.68, 3.55], "O83": [7.33, 5.76, 4.16], "O84": [10.94, 3.59, 0.71], "O85": [7.4, 2.13, 10.31], "O86": [0.35, 7.15, 7.11], "O87": [5.28, 2.99, 0.69], "O88": [5.44, 8.81, -0.72], "O89": [0.89, 6.65, 0.69], "O90": [3.81, 9.72, 5.18], "O91": [10.71, 3.35, 3.91], "O92": [2.67, 8.82, -1.11], "O93": [6.56, 0.02, 4.81], "O94": [11.01, 3.46, 10.06], "O95": [3.2, 7.77, 8.65], "O96": [12.03, 6.21, 10.79], "O97": [12.7, -1.91, 5.95], "O98": [9.74, 9.19, 4.8], "O99": [1.34, 4.07, 3.1], "O100": [6.93, 9.03, 5.0], "O101": [10.88, 3.53, 7.05], "O102": [12.37, 10.23, 2.31], "O103": [10.74, 6.37, 4.12], "O104": [3.95, 0.92, 5.39], "Ir105": [8.48, 9.19, 6.44]}}]}